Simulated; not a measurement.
{"formula": "Ba2GaTiS5", "space_group": "Cmc2_1", "property": "electric field gradients and quadrupole couplings", "method": {"name": "r²SCAN+rVV10", "program": "dft", "known_error": "In our tests on 74 crystals, none a known magnet or with a U, 83 quadrupole couplings lay typically 10% from the measured ones, but small ones can be far off, and in four salts with nearly degenerate d orbitals Fe's Mössbauer splittings were mostly 1.6 to 3 times too large."}, "notes": ["The gradients are for atoms at rest. Vzz is the tensor's principal value of largest size. A coupling is the size of eQVzz/h, for the isotope's tabulated quadrupole moment Q (Stone, IAEA, INDC(NDS)-0833, 2021). A site's number counts its element's sites in the structure's order.", "The gradients are those of the magnetic state, whose order, uneven filling of the orbitals or slight distortion can give a site a gradient or an asymmetry that the structure's symmetry forbids. Where it makes a site's atoms differ, the largest is given. An NQR line leaves out the hyperfine field of that order, which would split it.", "The remaining notes are on the crystal's structure and ground state.", "Without a U, the gap in r²SCAN+rVV10 of a compound with moments on an open d shell can be several times too narrow.", "r²SCAN+rVV10 can choose the wrong magnetic order, or give one to a crystal that really has none."], "caution": "Some of these results are doubtful; see the notes after them.", "structure": {"cell": {"a": 3.944, "b": 17.7, "c": 12.508}, "sites": [["Ba", "4a", 0, 0.1211, 0], ["Ba", "4a", 0, 0.1352, 0.3802], ["Ga", "4a", 0, 0.4374, 0.2514], ["Ti", "4a", 0, 0.2118, 0.6675], ["S", "4a", 0, 0.0555, 0.6495], ["S", "4a", 0, 0.294, 0.0446], ["S", "4a", 0, 0.3122, 0.3061], ["S", "4a", 0, 0.343, 0.6859], ["S", "4a", 0, 0.5005, 0.4048]], "relaxed_in": "r²SCAN+rVV10", "starting_structure": "a calculated one from the Alexandria database"}, "values": {"sites": {"Ba1": {"Vzz_1e21_V_per_m2": -9.91, "asymmetry": 0.09, "isotope": "137Ba", "quadrupole_coupling_size_MHz": 56.6, "highest_NQR_line_MHz": 28.3}, "Ba2": {"Vzz_1e21_V_per_m2": -0.89, "asymmetry": 0.94, "isotope": "137Ba", "quadrupole_coupling_size_MHz": 5.09, "highest_NQR_line_MHz": 2.89}, "Ga": {"Vzz_1e21_V_per_m2": -4.51, "asymmetry": 0.52, "Vzz_axis": "towards a neighbouring S", "isotope": "69Ga", "quadrupole_coupling_size_MHz": 18.6, "highest_NQR_line_MHz": 9.72}, "Ti": {"Vzz_1e21_V_per_m2": 5.8, "asymmetry": 0.2, "isotope": "49Ti", "quadrupole_coupling_size_MHz": 34.7, "highest_NQR_line_MHz": 7.39}, "S1": {"Vzz_1e21_V_per_m2": 10.1, "asymmetry": 0.41, "isotope": "33S", "quadrupole_coupling_size_MHz": 16.9, "highest_NQR_line_MHz": 8.67}, "S2": {"Vzz_1e21_V_per_m2": 2.82, "asymmetry": 0.43, "isotope": "33S", "quadrupole_coupling_size_MHz": 4.73, "highest_NQR_line_MHz": 2.44}, "S3": {"Vzz_1e21_V_per_m2": 5.51, "asymmetry": 0.57, "isotope": "33S", "quadrupole_coupling_size_MHz": 9.25, "highest_NQR_line_MHz": 4.87}, "S4": {"Vzz_1e21_V_per_m2": -1.32, "asymmetry": 0.73, "isotope": "33S", "quadrupole_coupling_size_MHz": 2.22, "highest_NQR_line_MHz": 1.2}, "S5": {"Vzz_1e21_V_per_m2": 11.0, "asymmetry": 0.15, "isotope": "33S", "quadrupole_coupling_size_MHz": 18.4, "highest_NQR_line_MHz": 9.24}}}, "ground_state": {"method": "r²SCAN+rVV10", "program": "dft", "energy_above_hull_meV_per_atom": 46, "magnetic_order": "antiferromagnetic"}, "notes_on_the_results": {"notes": ["By Löwdin's projections, Ga's p orbital along the axis of Vzz holds 0.59 electrons, and the two across it 0.56 each on average. These counts move charge from anions to cations, so they compare only between sites with like neighbours, and to about 0.03 electron. In our tests an imbalance of under 0.2 electron followed the gradient poorly.", "Where the asymmetry is near 1, Vzz's sign and axis say little."]}, "run_times": {"this_property": ["r²SCAN+rVV10 single point with electric field gradients (18 atoms, 120 k-points, spin-polarised): 82 s on 16 vCPUs (AMD EPYC).", "r²SCAN+rVV10 single point (18 atoms, 120 k-points, spin-polarised): 1.9 min on 16 vCPUs (AMD EPYC).", "Together these used 52 vCPU-minutes."]}}